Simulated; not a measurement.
{"fragment": "SiH4", "formula": "SiH4", "face": "TiSi(210)", "about": "Part of a network of reactions for the thermal atomic layer deposition of TiSi on itself. The slab was cut from the crystal at rev-vdW-DF2's lattice (a = 6.520, b = 3.632, c = 4.994 Å), and is 8.2 Å thick, with its lowest 56% of atoms held and Si outermost. In rev-vdW-DF2 it had the lowest surface energy of 38 endings of 9 low-index faces that aren't polar, each in its smallest cell, at chemical potentials midway between those of the film's equilibria with its two neighbouring solids. In rev-vdW-DF2's tests of this slab with Cl, CO and an adatom, a finer k-mesh than the energies' moved an energy of adsorption by up to 0.005 eV (0.3%), a wider cell (where the site was the same) by 0.006 eV (0.4%), and more held layers by 0.03 eV (1.6%), where the percentages are of those energies' mean size.", "method": "Plane-wave PAW DFT. rev-vdW-DF2 made the structures and vibrations, from starts that learned potentials proposed, and r²SCAN+rVV10, optB88-vdW and RPBE are single points on those structures. optB88-vdW is close kin to rev-vdW-DF2, so their agreement shows little, and RPBE has no dispersion, so it binds large fragments too weakly. A star marks what is adsorbed. Each fragment is alone in its cell on a clean face, where a film that grows is crowded and rough. Energies are electronic, with no zero-point energy unless they say so. The slab is Ti32Si32, with its lowest 36 atoms held, in a cell of 0.97 nm² by 25 Å, with a dipole correction. Its k-mesh is 2×2 shifted for structures and 3×3 shifted for energies, which are extrapolated from a Gaussian smearing of 0.2 eV. Each energy had a search for lower electronic states. rev-vdW-DF2's also tested for a magnet, and the other methods have spin only where it found one. Free molecules and solids were relaxed in rev-vdW-DF2 too, in cells and meshes of their own, and each method has one cutoff for them and the slab. Atoms count as bonded within 1.22 times the sum of their covalent radii plus 0.1 Å, and hollows of different stacking aren't told apart. Wavenumbers are with the slab held still, so by the reduced mass the stretch of a bond to one of its atoms is too low, by up to about half where that atom is much the lighter.", "search": "The learned potential PET-MAD relaxed 32 starts, which were made by bringing the free molecule down onto the face, and as that could put its centre on the slab, 24 more that were docked. It then tried 16 changes to the lowest. Another learned potential relaxed 96 more starts. DFT relaxed 3 of the proposed structures.", "known_errors": ["Against 9 binding energies of H, O and small molecules on Ru, Rh and Ir, derived from measurements, the mean absolute error was 0.33 eV (29% of the mean size) in rev-vdW-DF2, 0.49 (43%) in r²SCAN+rVV10, 0.33 (29%) in optB88-vdW and 0.29 (25%) in RPBE. In rev-vdW-DF2, all of them were too strong. RPBE's error is mostly that of NH₃ and two alkanes, which it binds too weakly or not at all. In rev-vdW-DF2, 7 differences between them of over 0.2 eV (0.61 on average) were 25% off, and 100% had the right sign. So rev-vdW-DF2 missed our pass mark (0.2 eV and 25%, with differences under 50% off and 85% right in sign). Trends between faces are barely tested. No measured case had a halogen, a precursor or a large ligand, or was on Mo or a compound.", "A random 75 early fragments were searched again, about three times as hard and from another seed. In rev-vdW-DF2 that found a state over 0.1 eV lower (3% of a mean formation energy) in 6 of them, by at most 0.8 eV. The larger ones among them had had about 50 to 65 starts on PET-MAD, where later ones have 112."], "adsorption_energy_eV": {"reaction": "SiH4(g) → SiH4*", "rev-vdW-DF2": -1.13, "r²SCAN+rVV10": -1.2, "optB88-vdW": -1.04, "RPBE": -0.48, "range": "0.72 eV, 75% of their mean size (0.16 eV without RPBE)", "signs": "agree"}, "desorption": {"about": "Whole, by detailed balance with an ideal gas, assuming that every collision sticks with no barrier, on 15 sites a nm². It may react sooner. The adsorbate's atoms vibrate harmonically on a rigid slab, with imaginary modes and those under 50 cm⁻¹ raised to that, which understates the entropy of what is loosely bound.", "°C": [200, 300, 400], "rev-vdW-DF2_zero_point_change_on_adsorbing_eV": 0.05, "free_energy_of_adsorption_at_10_Pa_eV": {"rev-vdW-DF2": [0.06, 0.3, 0.54], "r²SCAN+rVV10": [-0.01, 0.23, 0.47], "optB88-vdW": [0.15, 0.39, 0.63], "RPBE": [0.71, 0.95, 1.19]}, "log10_rate_constant_per_s": {"rev-vdW-DF2": [4.7, 6.7, 8.1], "r²SCAN+rVV10": [4.1, 6.2, 7.6], "optB88-vdW": [5.8, 7.6, 8.8], "RPBE": [11.7, 12.5, 13.0], "range": [7.6, 6.3, 5.4], "range_without_RPBE": [1.7, 1.4, 1.2]}}, "in_rev-vdW-DF2": {"bonded": "Si to 1 Si and 2 Ti; H to 1 Ti (×2)", "bonds_to_the_slab_Å": {"Si1–Ti(s)": [2.68, 2.72], "Si1–Si(s)": [2.88], "H3–Ti(s)": [1.85], "H5–Ti(s)": [1.87]}, "own_bonds_Å": {"Si1–H2": 1.5, "Si1–H3": 1.63, "Si1–H4": 1.5, "Si1–H5": 1.64}, "bader_charge_e": -0.5, "bader_charges_e": {"Si1": 2.04, "H2": -0.65, "H3": -0.62, "H4": -0.65, "H5": -0.62}, "work_function_eV": {"clean": 4.59, "with_it": 4.74}, "d_band_centre_of_the_bonded_atoms_when_clean_eV": 1.05, "largest_move_of_a_slab_atom_Å": 0.12, "wavenumbers_cm-1": "121 180 242 370 467 631 699 820 906 1260 1303 1412 1510 2080 2105", "poses_and_their_eV_above_it_on_the_structures_mesh": [["Si to 1 Si and 2 Ti; H to 1 Ti (×2)", 0.0], ["Si to 1 Si and 2 Ti; H to 1 Ti (×2)", 0.04], ["Si to 1 Si and 2 Ti; H to 1 Ti (×2)", 0.1]], "structure_Å": "Si1 0.00 0.00 1.64; H2 -1.24 0.41 2.38; H3 0.43 1.48 1.10; H4 1.09 -0.14 2.67; H5 -0.38 -1.58 1.49; Ti(s) 0.41 1.24 -0.74; Ti(s) -0.20 -1.77 -0.37; Si(s) 2.16 -0.85 -0.06"}, "run_times": ["a search for a fragment's poses with the learned potential PET-MAD (69 atoms): 277 s on 16 vCPUs (Intel Xeon).", "relaxations with a learned potential, and not DFT (69 atoms): 7 s on one shared H100.", "rev-vdW-DF2 relaxation of a slab, 4 runs (64 to 69 atoms): 47 to 72 s each on 16 vCPUs (AMD EPYC, Intel Xeon).", "rev-vdW-DF2 single point on a slab, with a search for lower electronic states, 3 runs (64 to 69 atoms): 60 to 480 s each on 16 vCPUs (AMD EPYC, Intel Xeon).", "r²SCAN+rVV10 single point on a slab, with a search for lower electronic states, 2 runs (64 to 69 atoms): 129 to 346 s each on 16 vCPUs (AMD EPYC, Intel Xeon).", "optB88-vdW single point on a slab, with a search for lower electronic states, 2 runs (64 to 69 atoms): 72 to 113 s each on 16 vCPUs (Intel Xeon).", "RPBE single point on a slab, with a search for lower electronic states, 2 runs (64 to 69 atoms): 32 to 39 s each on 16 vCPUs (Intel Xeon).", "rev-vdW-DF2 force constants of an adsorbate by finite differences in the DFT code (69 atoms): 405 s on 16 vCPUs (Intel Xeon)."]}